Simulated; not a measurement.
{"formula": "Mg2B", "space_group": "R3m", "property": "Bader charges", "method": {"name": "r²SCAN, with Bader's analysis of the density", "program": "our DFT code", "known_error": "In our tests on over 100 crystals, our DFT code's and VASP's mean charges of an element differed by 0.01 e in the median, and by about 0.3 e at most, in perchlorates, where our DFT code's match a calculation with all the electrons."}, "notes": ["Sites are numbered by element in the order of the structure's list, and are given only where an element's atoms differ by 0.05 e or more.", "A Bader charge is not an oxidation state: in a salt it's usually smaller, and in an alloy it also counts how the atoms share the space.", "Our own script averages the atoms' charges, and gives any maximum of the density on a bond between two like atoms of a non-metal or metalloid to those atoms.", "Electrons between the atoms, as in an electride, count as an atom's unless the density has a maximum there."], "structure": {"cell": {"a": 3.143, "c": 33.3}, "sites": [["Mg", "3a", 0, 0, 0], ["Mg", "3a", 0, 0, 0.0989], ["Mg", "3a", 0, 0, 0.2548], ["Mg", "3a", 0, 0, 0.5108], ["B", "3a", 0, 0, 0.3828], ["B", "3a", 0, 0, 0.7162]], "relaxed_in": "r²SCAN", "starting_structure": "a calculated one from the Alexandria database"}, "values": {"mean_charges_e": {"Mg": 0.6, "B": -1.08}, "charges_of_unlike_sites_e": {"Mg1": 1.11, "Mg2": 1.06, "Mg3": 0.08, "Mg4": 0.13}, "mean_basin_volumes_Å3": {"Mg": 16.2, "B": 14.0}, "electrons_outside_the_atoms_per_formula_unit": 0.11}, "ground_state": {"method": "r²SCAN", "program": "our DFT code", "energy_above_hull_meV_per_atom": 22, "magnetic_order": "none"}, "notes_on_the_results": {"notes": ["The density has maxima away from the nuclei, whose 0.11 electrons per formula unit belong to no atom.", "The basins leave out 2% of the cell, where the density is under 0.001 electrons per bohr³ or belongs to no atom.", "The remaining notes are on the crystal's structure and ground state.", "The crystal's relaxation began in space group Cm with 6 atoms in the primitive cell, and ended within 0.03 Å of the higher symmetry of space group R3m."]}, "run_times": {"this_property": ["Our DFT code, r²SCAN single point with Bader charges (6 atoms, 972 k-points): 9 s on 16 vCPUs (AMD EPYC)."]}}